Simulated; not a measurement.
{"material": "amorphous SiO₂/largely crystalline HfO₂ with an oxide layer of 75% Po and 25% In", "family": "dipole layers between amorphous silica and largely crystalline hafnia", "design": {"dopant": "Po", "codopant": "In", "share": 25}, "added_cations_1e14_per_cm2": {"In": 1.81, "Po": 5.44}, "method": "Learned potentials made this structure. NEP89 quenched the two films, and PET-MAD relaxed them, and then, with every mass set to 25 u, melted the middle of the stack at 5000 K, held it at 3200 K for 4.5 ps, cooled it to 1400 K in 9 ps and then to 100 K, and relaxed it. r²SCAN at 500 eV (PAW, Γ point, dipole correction) then relaxed it for up to 12 steps, towards 0.12 eV/Å. Atoms tagged 0 stayed where the potentials put them, and those tagged 2 moved as one body. The undoped stacks' and crystalline oxides' values were calculated beforehand in the DFT code, with the same PAW files. A threshold shift is the vacuum step of a blank, which is the same stack with a layer of HfO₂, less this stack's.", "check_against_measurements": "This method missed its check: for six elements, differences between mean shifts were 0.32 V off, where 0.25 was allowed and predicting no change gives 0.44. That supports a large change's direction, and not its size. The other quantities are unchecked. No measured shift was compared for In. No measured shift was compared for Po.", "limits": "There is no silicon channel, gate metal or fixed charge, and the layer was put at the interface by hand. The potentials have no explicit long-range electrostatics. PET-MAD's energies favour large dipoles more than r²SCAN's do, so it probably exaggerates differences between layers. The slab's free faces can set its gap. The melt's height is fixed by an assumed volume for each oxide, which the added thickness mostly repeats.", "note": "This is one small glass. Its step scatters from glass to glass by 0.6 to 1.2 V, depending on the layer, so only the mean of many is a prediction. A state's shares are as the DFT code divides it among the atoms, and another division would give other shares.", "zero_of_the_shifts": "The blank only adds HfO₂ to HfO₂, which should shift nothing, yet its vacuum step lies 0.26 ± 0.05 V from that of the stack with no layer, for an unknown cause. So the zero of these shifts is unsure by about that much, and those from the blank were mostly more negative than the measured ones.", "threshold_shift_of_all_cells_V": {"mean": -0.716, "standard_error": 0.068, "cells": 125, "mean_from_the_stack_with_no_layer": -0.455}, "r2SCAN": {"vacuum_step_hafnia_less_silica_eV": -1.609, "slab_gap_eV": 3.356, "highest_filled_state_shares": {"O": 0.91, "Si": 0.0, "Hf": 0.02, "Po": 0.07, "In": 0.0}, "lowest_empty_state_shares": {"O": 0.47, "Si": 0.04, "Hf": 0.01, "Po": 0.48, "In": 0.0}, "threshold_shift_V": -0.036, "largest_force_left_eV_per_angstrom": 0.123, "dopants": {"In": {"effective_coordination_number": 4.95, "oxygen_bond_angstrom": 2.136, "share_of_its_oxygens_on_Si": 0.1, "share_of_its_oxygens_on_Hf": 0.8}, "Po": {"effective_coordination_number": 3.98, "oxygen_bond_angstrom": 2.108, "share_of_its_oxygens_on_Si": 0.33, "share_of_its_oxygens_on_Hf": 0.52}}, "Si_O_Si_bridges": 42, "oxygens_on_one_Si": 12, "O_O_bonds": 0}, "structure_from_the_learned_potentials": {"cell_angstrom": [10.5, 10.5, 30.0], "elements": "O O O O O O Si Si Si O O O Si O Si Si Si Si O O O O O Si O O O Si O O Si O O O Si O O O Si O O Si O O O O O Si Si O Si O O O O O Si O O Si O Si O Si Si Si O O Si O O O O Hf Hf O Hf Hf O O Hf O O O Hf O O O O O O O Hf O Hf O O O O O Hf Hf O O O Hf Hf Hf O Hf O Hf O O O Hf O Hf O O O O O Hf O O O O O Hf O O Hf O Hf O O O Hf O O Hf Hf O O O Po Po O Po O Po O O O In O O O O O O In Po O O Po", "tags": "11001100000011010001100001110101101101101100000100001011100001010101011112222112122221212122212121222122211211112112121221211112221211111111221211111111111111111111111", "positions_angstrom": [[2.301, 7.335, 13.236], [3.366, 5.112, 10.912], [2.245, 6.961, 6.227], [9.739, 0.756, 5.441], [1.053, 3.532, 11.582], [7.661, 9.995, 9.786], [4.377, 3.445, 7.009], [8.325, 4.834, 6.789], [2.793, 5.748, 7.156], [3.972, 4.904, 6.376], [1.731, 2.239, 9.079], [9.006, 8.667, 5.768], [9.07, 5.229, 13.678], [6.996, 8.942, 12.518], [6.05, 4.673, 9.017], [5.671, 9.91, 12.436], [5.438, 9.182, 6.845], [8.047, 7.608, 6.566], [8.058, 1.578, 7.212], [0.876, 1.109, 11.188], [3.649, 7.651, 10.875], [2.16, 9.079, 7.978], [0.265, 2.458, 7.017], [9.608, 6.411, 8.8], [4.755, 3.789, 8.569], [7.029, 4.03, 10.126], [4.408, 9.032, 12.988], [0.684, 10.07, 11.492], [3.973, 8.956, 6.17], [9.812, 3.812, 13.8], [6.451, 1.424, 7.089], [8.588, 0.773, 13.736], [3.046, 3.877, 13.413], [10.213, 9.863, 7.648], [0.993, 7.268, 14.271], [3.341, 2.496, 11.174], [1.187, 9.284, 5.57], [5.514, 6.064, 9.686], [7.258, 1.711, 13.551], [9.506, 5.06, 7.902], [9.316, 6.421, 10.37], [3.798, 3.891, 11.923], [5.422, 9.258, 8.488], [1.712, 4.614, 7.627], [3.032, 2.526, 6.895], [6.487, 8.022, 6.439], [5.645, 2.652, 6.377], [3.926, 6.326, 9.984], [9.346, 2.083, 6.351], [3.34, 6.514, 8.468], [2.411, 8.58, 6.442], [6.914, 4.845, 7.636], [7.948, 5.104, 12.449], [8.411, 7.38, 8.174], [0.303, 9.375, 10.071], [9.848, 9.512, 12.271], [1.753, 2.396, 10.7], [0.404, 7.352, 8.571], [8.251, 6.157, 5.852], [1.647, 2.975, 7.65], [6.047, 0.08, 6.286], [3.129, 8.33, 12.251], [5.942, 1.275, 8.622], [6.991, 3.977, 11.75], [10.173, 9.781, 6.027], [6.091, 10.375, 9.479], [8.738, 3.546, 5.867], [5.334, 10.38, 10.91], [0.667, 8.96, 8.592], [5.399, 4.052, 12.158], [2.102, 9.514, 11.943], [5.949, 0.714, 13.367], [1.995, 3.989, 20.877], [2.066, 4.273, 23.027], [9.063, 4.267, 23.033], [0.314, 0.131, 22.735], [0.319, 6.856, 24.128], [7.213, 8.095, 20.421], [6.35, 5.671, 17.297], [7.317, 5.382, 22.748], [7.173, 4.273, 16.035], [7.317, 0.133, 22.742], [5.568, 5.712, 24.559], [0.298, 2.853, 22.544], [3.815, 1.603, 24.128], [8.774, 6.821, 20.12], [2.064, 0.463, 24.545], [0.484, 8.759, 14.72], [5.563, 2.901, 24.513], [9.007, 1.412, 20.79], [2.074, 8.156, 24.491], [3.833, 8.105, 22.54], [0.31, 1.604, 24.127], [7.493, 2.491, 12.155], [3.824, 6.858, 24.128], [9.218, 3.945, 20.822], [9.07, 8.153, 24.505], [7.434, 9.346, 18.868], [2.07, 5.716, 24.551], [2.058, 2.903, 24.494], [5.569, 9.518, 23.024], [0.245, 7.809, 20.352], [9.066, 0.458, 24.553], [3.818, 0.133, 22.733], [5.574, 8.155, 24.503], [9.064, 10.496, 19.337], [1.927, 10.49, 18.93], [5.569, 4.267, 23.036], [7.284, 4.165, 19.137], [3.935, 2.641, 20.504], [0.236, 9.231, 18.903], [7.327, 2.655, 20.434], [5.56, 0.458, 24.551], [0.075, 1.287, 18.828], [5.594, 3.97, 20.979], [7.313, 1.604, 24.135], [9.088, 9.215, 20.934], [9.065, 9.517, 23.026], [3.225, 4.838, 16.74], [9.072, 5.711, 24.557], [3.823, 2.854, 22.547], [1.685, 6.558, 15.576], [3.821, 5.38, 22.743], [0.071, 2.453, 16.993], [1.444, 1.114, 13.895], [5.56, 1.58, 19.986], [8.974, 3.732, 17.037], [9.056, 2.901, 24.511], [7.311, 2.851, 22.55], [2.067, 9.522, 23.02], [2.242, 1.502, 20.23], [0.315, 5.379, 22.742], [3.843, 8.22, 20.285], [0.484, 3.691, 18.692], [0.31, 2.608, 20.449], [2.175, 6.82, 20.472], [0.294, 6.392, 18.789], [5.607, 6.844, 20.1], [5.562, 5.182, 18.994], [5.529, 9.229, 20.971], [0.313, 8.104, 22.542], [7.321, 6.858, 24.135], [1.095, 3.004, 13.586], [7.323, 8.102, 22.545], [7.742, 1.468, 18.585], [7.152, 2.691, 14.784], [3.662, 6.985, 16.141], [3.928, 3.327, 15.639], [3.702, 9.623, 18.909], [6.018, 0.693, 17.81], [5.312, 4.604, 15.073], [8.449, 8.484, 11.04], [9.95, 0.556, 16.235], [3.691, 6.872, 18.286], [5.622, 2.616, 17.033], [9.16, 5.057, 18.882], [3.993, 3.9, 19.003], [8.178, 5.575, 14.977], [3.177, 8.96, 16.106], [2.001, 9.254, 20.864], [1.256, 3.216, 15.659], [1.998, 0.944, 17.16], [1.771, 10.314, 15.412], [8.75, 9.857, 15.14], [7.044, 10.398, 16.151], [10.246, 6.428, 13.606], [2.099, 5.307, 18.995]]}, "structure_after_r2SCAN": {"cell_angstrom": [10.5, 10.5, 30.0], "elements": "O O O O O O Si Si Si O O O Si O Si Si Si Si O O O O O Si O O O Si O O Si O O O Si O O O Si O O Si O O O O O Si Si O Si O O O O O Si O O Si O Si O Si Si Si O O Si O O O O Hf Hf O Hf Hf O O Hf O O O Hf O O O O O O O Hf O Hf O O O O O Hf Hf O O O Hf Hf Hf O Hf O Hf O O O Hf O Hf O O O O O Hf O O O O O Hf O O Hf O Hf O O O Hf O O Hf Hf O O O Po Po O Po O Po O O O In O O O O O O In Po O O Po", "tags": "11001100000011010001100001110101101101101100000100001011100001010101011112222112122221212122212121222122211211112112121221211112221211111111221211111111111111111111111", "positions_angstrom": [[2.195, 7.316, 13.232], [3.325, 5.067, 10.884], [2.245, 6.961, 6.227], [9.739, 0.756, 5.441], [1.0, 3.532, 11.545], [7.65, 9.973, 9.786], [4.377, 3.445, 7.009], [8.325, 4.834, 6.789], [2.793, 5.748, 7.156], [3.972, 4.904, 6.376], [1.731, 2.239, 9.079], [9.006, 8.667, 5.768], [8.967, 5.197, 13.633], [6.935, 8.872, 12.492], [6.05, 4.673, 9.017], [5.608, 9.833, 12.414], [5.438, 9.182, 6.845], [8.047, 7.608, 6.566], [8.058, 1.578, 7.212], [0.806, 1.103, 11.164], [3.565, 7.607, 10.878], [2.16, 9.079, 7.978], [0.265, 2.458, 7.017], [9.608, 6.411, 8.8], [4.755, 3.789, 8.569], [7.004, 3.994, 10.117], [4.344, 8.961, 12.972], [0.623, 10.067, 11.491], [3.973, 8.956, 6.17], [9.703, 3.778, 13.749], [6.451, 1.424, 7.089], [8.485, 0.748, 13.742], [2.963, 3.844, 13.398], [10.213, 9.863, 7.648], [0.863, 7.235, 14.238], [3.277, 2.445, 11.196], [1.187, 9.284, 5.57], [5.498, 6.047, 9.718], [7.145, 1.661, 13.52], [9.506, 5.06, 7.902], [9.284, 6.463, 10.366], [3.728, 3.854, 11.911], [5.422, 9.258, 8.488], [1.712, 4.614, 7.627], [3.032, 2.526, 6.895], [6.487, 8.022, 6.439], [5.645, 2.652, 6.377], [3.898, 6.296, 9.984], [9.346, 2.083, 6.351], [3.34, 6.514, 8.468], [2.411, 8.58, 6.442], [6.914, 4.845, 7.636], [7.844, 5.075, 12.419], [8.411, 7.38, 8.174], [0.278, 9.361, 10.067], [9.78, 9.519, 12.247], [1.702, 2.376, 10.69], [0.404, 7.352, 8.571], [8.251, 6.157, 5.852], [1.647, 2.975, 7.65], [6.047, 0.08, 6.286], [3.044, 8.298, 12.243], [5.942, 1.275, 8.622], [6.913, 3.923, 11.732], [10.173, 9.781, 6.027], [6.086, 10.371, 9.472], [8.738, 3.546, 5.867], [5.308, 10.336, 10.893], [0.667, 8.96, 8.592], [5.328, 3.995, 12.148], [2.044, 9.511, 11.952], [5.861, 0.639, 13.351], [1.865, 3.906, 20.804], [1.933, 4.163, 22.953], [8.93, 4.157, 22.959], [0.182, 0.022, 22.661], [0.187, 6.747, 24.054], [7.084, 8.016, 20.348], [6.257, 5.612, 17.261], [7.185, 5.272, 22.674], [7.074, 4.239, 15.986], [7.185, 0.023, 22.668], [5.436, 5.603, 24.485], [0.166, 2.744, 22.47], [3.683, 1.494, 24.054], [8.628, 6.729, 20.054], [1.932, 0.354, 24.471], [0.327, 8.709, 14.689], [5.43, 2.791, 24.438], [8.874, 1.32, 20.725], [1.942, 8.047, 24.417], [3.701, 7.996, 22.465], [0.178, 1.495, 24.053], [7.408, 2.434, 12.125], [3.692, 6.749, 24.053], [9.091, 3.856, 20.737], [8.937, 8.044, 24.431], [7.306, 9.269, 18.791], [1.938, 5.607, 24.477], [1.925, 2.793, 24.42], [5.437, 9.408, 22.949], [0.128, 7.727, 20.271], [8.933, 0.349, 24.479], [3.686, 0.023, 22.659], [5.442, 8.045, 24.429], [8.933, 10.411, 19.266], [1.79, 10.42, 18.87], [5.436, 4.158, 22.962], [7.157, 4.069, 19.072], [3.787, 2.588, 20.435], [0.106, 9.149, 18.821], [7.193, 2.553, 20.362], [5.428, 0.348, 24.476], [-0.059, 1.213, 18.766], [5.461, 3.89, 20.897], [7.181, 1.495, 24.061], [8.96, 9.123, 20.854], [8.932, 9.408, 22.952], [3.111, 4.775, 16.663], [8.94, 5.601, 24.483], [3.691, 2.744, 22.472], [1.526, 6.516, 15.558], [3.689, 5.271, 22.669], [-0.026, 2.396, 16.938], [1.324, 1.081, 13.851], [5.398, 1.51, 19.898], [8.86, 3.659, 16.965], [8.924, 2.792, 24.436], [7.179, 2.742, 22.476], [1.935, 9.413, 22.945], [2.117, 1.43, 20.153], [0.183, 5.269, 22.668], [3.709, 8.145, 20.196], [0.388, 3.618, 18.617], [0.185, 2.527, 20.384], [2.055, 6.732, 20.388], [0.154, 6.317, 18.714], [5.475, 6.77, 20.007], [5.441, 5.099, 18.937], [5.394, 9.142, 20.887], [0.181, 7.994, 22.468], [7.189, 6.749, 24.06], [0.995, 2.975, 13.542], [7.191, 7.993, 22.47], [7.595, 1.389, 18.527], [6.979, 2.657, 14.733], [3.498, 6.948, 16.075], [3.856, 3.306, 15.558], [3.57, 9.57, 18.831], [5.875, 0.633, 17.752], [5.213, 4.613, 15.03], [8.41, 8.483, 11.015], [9.818, 0.486, 16.198], [3.528, 6.825, 18.189], [5.456, 2.547, 16.994], [9.019, 4.993, 18.819], [3.826, 3.875, 18.946], [8.084, 5.549, 14.94], [3.043, 8.914, 16.025], [1.857, 9.177, 20.769], [1.144, 3.174, 15.601], [1.882, 0.92, 17.106], [1.609, 10.264, 15.371], [8.603, 9.824, 15.112], [6.92, 10.381, 16.103], [10.132, 6.398, 13.541], [1.962, 5.227, 18.89]]}, "run_times": ["melt and quench of 2 cells with the learned potential PET-MAD, 64 runs (167 atoms): 2,156 to 4,934 s each on 4 vCPUs (AMD EPYC, Intel Xeon).", "r²SCAN relaxation, 125 runs (167 atoms): 555 to 2,486 s each on 16 vCPUs (AMD EPYC, Intel Xeon).", "HSE06 single point, 4 runs (167 atoms): 668 to 1,699 s each on 16 vCPUs (AMD EPYC, Intel Xeon)."]}